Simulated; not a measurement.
{"series": "GaN with 8 X on cation sites and 8 Sn on cation sites, in a cell of 48 formula units, stress-free", "what_changes": "the element X", "about": "These values are gathered from the members' own records, and the series may have further members that aren't given here. A pair of members is compared in the methods that have both. The methods disagree on it if two put it in opposite orders, each by more than any stated margin, and it's otherwise too close to tell if one is within that margin. Signs are counted likewise. A percentage is null where the mean size is within the margin. Agreement between methods doesn't show that they're right.", "quantities": [{"quantity": "the rock salt phase's energy over the wurtzite phase's, in meV per formula unit", "methods_and_checks": ["DFT, from structures that the learned potential PET-MAD proposed. Each semilocal functional has its own relaxations, and any other method is a single point on those of r²SCAN+rVV10. Rock salt's cations are always quasi-random. The nearest checks against measurements follow, for r²SCAN+rVV10. The dopant's share past which rock salt is lower than wurtzite, against where it first appears in films: 33% off on 4 values (mark 25%). This missed our marks. It's 49% against 35 to 40% in AlScN, 37% against 58% in ZnMgO, and 19% against 30% in AlCrN."], "members": [{"member": "Be", "note": "No value, as the rock salt phase distorted past our own limit of 0.40 Å rms."}, {"member": "Mg", "r²SCAN+rVV10": 552.4, "r²SCAN": 606.4, "PBEsol": 532.2, "LDA": 538.2, "HSE06": 621.0}, {"member": "Ca", "note": "Its own record lists a doubt. In r²SCAN, the rock salt phase distorted past our own limit of 0.40 Å rms.", "r²SCAN+rVV10": 453.3, "PBEsol": 430.5, "LDA": 435.5, "HSE06": 515.1}, {"member": "Sr", "note": "No value, as the rock salt phase distorted past our own limit of 0.40 Å rms."}, {"member": "Zn", "r²SCAN+rVV10": 688.1, "r²SCAN": 742.4, "PBEsol": 672.7, "LDA": 689.0, "HSE06": 756.0}], "agreement": {"margin": 2.0, "all methods": {"on_each_member's_sign": {"agree": 3, "disagree": 0}, "on_each_pair's_order": {"agree": 3, "disagree": 0}}, "PBEsol against r²SCAN+rVV10": {"on_each_member's_sign": {"agree": 3, "disagree": 0}, "on_each_pair's_order": {"agree": 3, "disagree": 0}, "mean_difference": -19.5, "mean_absolute_difference_as_percent_of_the_mean_size": 3.4, "mean_absolute_difference_in_changes_between_members_as_percent_of_their_mean_size": 3.2}, "LDA against r²SCAN+rVV10": {"on_each_member's_sign": {"agree": 3, "disagree": 0}, "on_each_pair's_order": {"agree": 3, "disagree": 0}, "mean_difference": -10.4, "mean_absolute_difference_as_percent_of_the_mean_size": 1.9, "mean_absolute_difference_in_changes_between_members_as_percent_of_their_mean_size": 8.0}, "HSE06 against r²SCAN+rVV10": {"on_each_member's_sign": {"agree": 3, "disagree": 0}, "on_each_pair's_order": {"agree": 3, "disagree": 0}, "mean_difference": 66.1, "mean_absolute_difference_as_percent_of_the_mean_size": 11.7, "mean_absolute_difference_in_changes_between_members_as_percent_of_their_mean_size": 2.9}, "r²SCAN against r²SCAN+rVV10": {"on_each_member's_sign": {"agree": 2, "disagree": 0}, "on_each_pair's_order": {"agree": 1, "disagree": 0}, "mean_difference": 54.1, "mean_absolute_difference_as_percent_of_the_mean_size": 8.7, "mean_absolute_difference_in_changes_between_members_as_percent_of_their_mean_size": 0.2}}}, {"quantity": "the wurtzite phase's gap, in eV", "methods_and_checks": ["DFT, from structures that the learned potential PET-MAD proposed. Each semilocal functional has its own relaxations, and any other method is a single point on those of r²SCAN+rVV10. The gap counts a defect's level. The nearest checks against measurements follow. The HSE06 gap, against AlScN, AlBN, AlYN and ZnMgO films: 12% off on 13 values (mark 10%); the changes are 39% off; 7 of 8 go the right way. This missed our marks."], "members": [{"member": "Be", "r²SCAN+rVV10": 1.49, "r²SCAN": 1.49, "PBEsol": 1.07, "LDA": 1.19, "HSE06": 2.3}, {"member": "Mg", "r²SCAN+rVV10": 1.13, "r²SCAN": 1.13, "PBEsol": 0.71, "LDA": 0.84, "HSE06": 1.95}, {"member": "Ca", "r²SCAN+rVV10": 0.78, "r²SCAN": 0.78, "PBEsol": 0.44, "LDA": 0.57, "HSE06": 1.57}, {"member": "Sr", "note": "The wurtzite phase isn't kept in r²SCAN.", "r²SCAN+rVV10": 0.51, "PBEsol": 0.21, "LDA": 0.31, "HSE06": 1.26}, {"member": "Zn", "r²SCAN+rVV10": 0.71, "r²SCAN": 0.72, "PBEsol": 0.34, "LDA": 0.47, "HSE06": 1.59}], "agreement": {"margin": 0.03, "all methods": {"on_each_member's_sign": {"agree": 5, "disagree": 0}, "on_each_pair's_order": {"agree": 9, "disagree": 0, "too_close_to_tell": 1}}, "PBEsol against r²SCAN+rVV10": {"on_each_member's_sign": {"agree": 5, "disagree": 0}, "on_each_pair's_order": {"agree": 10, "disagree": 0}, "mean_difference": -0.37, "mean_absolute_difference_as_percent_of_the_mean_size": 40.0, "mean_absolute_difference_in_changes_between_members_as_percent_of_their_mean_size": 13.4}, "LDA against r²SCAN+rVV10": {"on_each_member's_sign": {"agree": 5, "disagree": 0}, "on_each_pair's_order": {"agree": 10, "disagree": 0}, "mean_difference": -0.248, "mean_absolute_difference_as_percent_of_the_mean_size": 26.8, "mean_absolute_difference_in_changes_between_members_as_percent_of_their_mean_size": 11.8}, "HSE06 against r²SCAN+rVV10": {"on_each_member's_sign": {"agree": 5, "disagree": 0}, "on_each_pair's_order": {"agree": 9, "disagree": 0, "too_close_to_tell": 1}, "mean_difference": 0.81, "mean_absolute_difference_as_percent_of_the_mean_size": 87.7, "mean_absolute_difference_in_changes_between_members_as_percent_of_their_mean_size": 12.2}, "r²SCAN against r²SCAN+rVV10": {"on_each_member's_sign": {"agree": 4, "disagree": 0}, "on_each_pair's_order": {"agree": 6, "disagree": 0}, "mean_difference": 0.0025, "mean_absolute_difference_as_percent_of_the_mean_size": 0.2, "mean_absolute_difference_in_changes_between_members_as_percent_of_their_mean_size": 1.1}}}, {"quantity": "the barrier to uniform reversal by the layered hexagonal structure, in meV per formula unit", "methods_and_checks": ["DFT, from structures that the learned potential PET-MAD proposed. Each semilocal functional has its own relaxations, and any other method is a single point on those of r²SCAN+rVV10. A barrier is its top over the starting state, so it leaves out the larger climb from any lower structure on the way. Barriers have no measured values. The nearest checks against measurements follow, for r²SCAN+rVV10. The steepest slope of a uniform reversal's energy against its polarisation, in stress-free cells, against alloy films' coercive fields: 4.0 times as large on 9 values (mark 50%). This missed our marks. In clamped AlScN it's 6 times. Films switch by nuclei and moving walls. That slope's relative changes, against those of coercive fields: the changes are 39% off; 12 of 14 go the right way. This met our marks."], "members": [{"member": "Be", "r²SCAN+rVV10": 396.7, "r²SCAN": 396.4, "PBEsol": 381.7, "LDA": 397.5, "HSE06": 395.1}, {"member": "Mg", "r²SCAN+rVV10": 344.1, "r²SCAN": 352.8, "PBEsol": 329.4, "LDA": 339.7, "HSE06": 352.5}, {"member": "Ca", "r²SCAN+rVV10": 316.0, "r²SCAN": 325.8, "PBEsol": 295.5, "LDA": 301.0, "HSE06": 330.8}, {"member": "Sr", "note": "The wurtzite phase isn't kept in r²SCAN.", "r²SCAN+rVV10": 362.9, "PBEsol": 336.7, "LDA": 347.9, "HSE06": 373.0}, {"member": "Zn", "r²SCAN+rVV10": 388.4, "r²SCAN": 393.9, "PBEsol": 372.0, "LDA": 387.3, "HSE06": 392.5}], "agreement": {"margin": 2.0, "all methods": {"on_each_member's_sign": {"agree": 5, "disagree": 0}, "on_each_pair's_order": {"agree": 10, "disagree": 0}}, "PBEsol against r²SCAN+rVV10": {"on_each_member's_sign": {"agree": 5, "disagree": 0}, "on_each_pair's_order": {"agree": 10, "disagree": 0}, "mean_difference": -18.6, "mean_absolute_difference_as_percent_of_the_mean_size": 5.1, "mean_absolute_difference_in_changes_between_members_as_percent_of_their_mean_size": 13.9}, "LDA against r²SCAN+rVV10": {"on_each_member's_sign": {"agree": 5, "disagree": 0}, "on_each_pair's_order": {"agree": 10, "disagree": 0}, "mean_difference": -6.94, "mean_absolute_difference_as_percent_of_the_mean_size": 2.0, "mean_absolute_difference_in_changes_between_members_as_percent_of_their_mean_size": 22.1}, "HSE06 against r²SCAN+rVV10": {"on_each_member's_sign": {"agree": 5, "disagree": 0}, "on_each_pair's_order": {"agree": 10, "disagree": 0}, "mean_difference": 7.16, "mean_absolute_difference_as_percent_of_the_mean_size": 2.2, "mean_absolute_difference_in_changes_between_members_as_percent_of_their_mean_size": 18.9}, "r²SCAN against r²SCAN+rVV10": {"on_each_member's_sign": {"agree": 4, "disagree": 0}, "on_each_pair's_order": {"agree": 6, "disagree": 0}, "mean_difference": 5.92, "mean_absolute_difference_as_percent_of_the_mean_size": 1.7, "mean_absolute_difference_in_changes_between_members_as_percent_of_their_mean_size": 11.7}}}, {"quantity": "the barrier on the lowest free path found, in meV per formula unit", "methods_and_checks": ["DFT, from structures that the learned potential PET-MAD proposed. Each semilocal functional has its own relaxations, and any other method is a single point on those of r²SCAN+rVV10. A barrier is its top over the starting state, so it leaves out the larger climb from any lower structure on the way. On a free path the rows of atoms needn't reverse in step, so its barrier depends on the cell's size. The main method is r²SCAN+rVV10. The other methods have only the saddle that is highest in the main one. Barriers have no measured values. The nearest checks against measurements follow, for r²SCAN+rVV10. The steepest slope of a uniform reversal's energy against its polarisation, in stress-free cells, against alloy films' coercive fields: 4.0 times as large on 9 values (mark 50%). This missed our marks. In clamped AlScN it's 6 times. Films switch by nuclei and moving walls. That slope's relative changes, against those of coercive fields: the changes are 39% off; 12 of 14 go the right way. This met our marks."]}, {"quantity": "the polarisation that reverses by the layered hexagonal structure, in μC/cm²", "methods_and_checks": ["DFT, from structures that the learned potential PET-MAD proposed. Each semilocal functional has its own relaxations, and any other method is a single point on those of r²SCAN+rVV10. The nearest checks against measurements follow, for r²SCAN+rVV10. The polarisation, against the remanent one of AlScN, AlBN, AlYN, AlGdN, GaScN and ZnMgO films: 7% off on 15 values (mark 10%); the changes are 37% off; 6 of 6 go the right way. This met our marks."], "members": [{"member": "Be", "r²SCAN+rVV10": 133.7, "r²SCAN": 133.0, "PBEsol": 133.5, "LDA": 136.2}, {"member": "Mg", "r²SCAN+rVV10": 126.2, "r²SCAN": 125.6, "PBEsol": 125.8, "LDA": 128.4}, {"member": "Ca", "r²SCAN+rVV10": 119.7, "r²SCAN": 119.1, "PBEsol": 119.5, "LDA": 121.9}, {"member": "Sr", "note": "The wurtzite phase isn't kept in r²SCAN.", "r²SCAN+rVV10": 117.3, "PBEsol": 117.0, "LDA": 119.5}, {"member": "Zn", "r²SCAN+rVV10": 128.5, "r²SCAN": 127.8, "PBEsol": 128.3, "LDA": 131.0}], "agreement": {"margin": 0.3, "all methods": {"on_each_member's_sign": {"agree": 5, "disagree": 0}, "on_each_pair's_order": {"agree": 10, "disagree": 0}}, "PBEsol against r²SCAN+rVV10": {"on_each_member's_sign": {"agree": 5, "disagree": 0}, "on_each_pair's_order": {"agree": 10, "disagree": 0}, "mean_difference": -0.26, "mean_absolute_difference_as_percent_of_the_mean_size": 0.2, "mean_absolute_difference_in_changes_between_members_as_percent_of_their_mean_size": 1.2}, "LDA against r²SCAN+rVV10": {"on_each_member's_sign": {"agree": 5, "disagree": 0}, "on_each_pair's_order": {"agree": 10, "disagree": 0}, "mean_difference": 2.32, "mean_absolute_difference_as_percent_of_the_mean_size": 1.9, "mean_absolute_difference_in_changes_between_members_as_percent_of_their_mean_size": 2.2}, "r²SCAN against r²SCAN+rVV10": {"on_each_member's_sign": {"agree": 4, "disagree": 0}, "on_each_pair's_order": {"agree": 6, "disagree": 0}, "mean_difference": -0.65, "mean_absolute_difference_as_percent_of_the_mean_size": 0.5, "mean_absolute_difference_in_changes_between_members_as_percent_of_their_mean_size": 0.9}}}]}